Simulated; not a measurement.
{"formula": "TiFeCoAl", "space_group": "F-43m", "property": "band gap under pressure", "method": {"name": "r²SCAN, from cells of slightly less and more volume with the shape and atoms relaxed, at 0 K", "program": "dft", "known_error": "In our tests of r²SCAN on nine mostly stiff crystals without moments, the gap's dE/d ln V was on average 1.0 eV from the measured one and its dE/dP 7 meV per GPa, though a soft crystal's error per GPa can be many times that."}, "notes": ["The remaining notes are on the crystal's structure and ground state.", "In an intermetallic compound, boride, carbide or silicide of a transition metal, the gap in r²SCAN can be too wide as well as too narrow."], "caution": "Some of these results are doubtful; see the notes after them.", "values": {"gap_slope_with_pressure_meV_per_GPa": 3.1, "gap_slope_with_log_volume_eV": -0.64, "least_direct_gap_slope_with_log_volume_eV": -0.67, "hydrostatic_bulk_modulus_GPa": 207}, "structure": {"cell": {"a": 5.761}, "sites": [["Ti", "4a", 0, 0, 0], ["Fe", "4c", 0.25, 0.25, 0.25], ["Co", "4d", 0.75, 0.75, 0.75], ["Al", "4b", 0.5, 0.5, 0.5]], "relaxed_in": "r²SCAN", "starting_structure": "a calculated one from the Materials Project"}, "ground_state": {"method": "r²SCAN", "program": "dft", "energy_above_hull_meV_per_atom": 0, "band_gap_eV": 0.43, "magnetic_order": "none"}, "notes_on_the_results": {"notes": ["With 2% less and more volume (steps of 0.02 in ln V), and the shape and atoms relaxed, the pressure changes by +4.31 and −3.97 GPa, which is a bulk modulus of 207 GPa.", "The r²SCAN gap changes by +13 meV when squeezed and by −13 meV when stretched, so dE/d ln V is −0.64 eV and dE/dP is 3.1 meV per GPa.", "The least direct gap changes by +13 meV when squeezed and by −13 meV when stretched, so its dE/d ln V is −0.67 eV and its dE/dP is 3.2 meV per GPa.", "A slope of under 1 eV in the volume is within the method's error, so even its sign is unsure."]}, "run_times": {"this_property": ["r²SCAN relaxation in a fixed cell, 3 runs (4 atoms, 9×9×9 k-mesh, 1 step): 6 to 8 s each on 4 vCPUs (AMD EPYC), summing to 21 s.", "r²SCAN single point with band energies, 3 runs (4 atoms, bands at 34 k-points): from 6 s (8×8×8 k-mesh) to 7 s (432 k-points) on 4 vCPUs (AMD EPYC), summing to 19 s.", "Together these used 2.7 vCPU-minutes."]}}